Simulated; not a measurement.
{"material": "amorphous SiO₂/largely crystalline HfO₂ with an oxide layer of 75% Li and 25% Th", "family": "dipole layers between amorphous silica and largely crystalline hafnia", "design": {"dopant": "Th", "codopant": "Li", "share": 75}, "added_cations_1e14_per_cm2": {"Li": 5.44, "Th": 1.81}, "method": "Learned potentials made this structure. NEP89 quenched the two films, and PET-MAD relaxed them, and then, with every mass set to 25 u, melted the middle of the stack at 5000 K, held it at 3200 K for 4.5 ps, cooled it to 1400 K in 9 ps and then to 100 K, and relaxed it. r²SCAN at 500 eV (PAW, Γ point, dipole correction) then relaxed it for up to 12 steps, towards 0.12 eV/Å. Atoms tagged 0 stayed where the potentials put them, and those tagged 2 moved as one body. The undoped stacks' and crystalline oxides' values were calculated beforehand in the DFT code, with the same PAW files. A threshold shift is the vacuum step of a blank, which is the same stack with a layer of HfO₂, less this stack's.", "check_against_measurements": "This method missed its check: for six elements, differences between mean shifts were 0.32 V off, where 0.25 was allowed and predicting no change gives 0.44. That supports a large change's direction, and not its size. The other quantities are unchecked. No measured shift was compared for Li. No measured shift was compared for Th.", "limits": "There is no silicon channel, gate metal or fixed charge, and the layer was put at the interface by hand. The potentials have no explicit long-range electrostatics. PET-MAD's energies favour large dipoles more than r²SCAN's do, so it probably exaggerates differences between layers. The slab's free faces can set its gap. The melt's height is fixed by an assumed volume for each oxide, which the added thickness mostly repeats.", "note": "This is one small glass. Its step scatters from glass to glass by 0.6 to 1.2 V, depending on the layer, so only the mean of many is a prediction. A state's shares are as the DFT code divides it among the atoms, and another division would give other shares.", "zero_of_the_shifts": "The blank only adds HfO₂ to HfO₂, which should shift nothing, yet its vacuum step lies 0.26 ± 0.05 V from that of the stack with no layer, for an unknown cause. So the zero of these shifts is unsure by about that much, and those from the blank were mostly more negative than the measured ones.", "threshold_shift_of_all_cells_V": {"mean": -0.895, "standard_error": 0.072, "cells": 128, "mean_from_the_stack_with_no_layer": -0.631}, "r2SCAN": {"vacuum_step_hafnia_less_silica_eV": -1.106, "slab_gap_eV": 4.019, "highest_filled_state_shares": {"O": 0.92, "Si": 0.01, "Hf": 0.02, "Th": 0.02, "Li": 0.02}, "lowest_empty_state_shares": {"O": 0.39, "Si": 0.0, "Hf": 0.61, "Th": 0.0, "Li": 0.0}, "threshold_shift_V": -0.322, "largest_force_left_eV_per_angstrom": 0.107, "dopants": {"Li": {"effective_coordination_number": 3.31, "oxygen_bond_angstrom": 1.948, "share_of_its_oxygens_on_Si": 0.59, "share_of_its_oxygens_on_Hf": 0.59}, "Th": {"effective_coordination_number": 5.31, "oxygen_bond_angstrom": 2.316, "share_of_its_oxygens_on_Si": 0.55, "share_of_its_oxygens_on_Hf": 0.55}}, "Si_O_Si_bridges": 40, "oxygens_on_one_Si": 16, "O_O_bonds": 0}, "structure_from_the_learned_potentials": {"cell_angstrom": [10.5, 10.5, 28.0], "elements": "O Si Si Si O O O Si O O O Si Si O Si O Si Si Si O Si O O Si O O O Si Si O O O O O Si O O Si O O Si O O O O Si O O Si O O O O Si O Si O O O Si Si O O Si O O O O O O O O O O O O O O O Hf O O O Hf O O O Hf O O Hf O Hf O O O O Hf O O O Hf O O Hf O O Hf Hf Hf O O O Hf O Hf O O O O O Hf Hf Hf Hf O O O Hf Hf O O Hf O O O Hf Hf Hf O Hf O O O O O Th Li Li Li O O Li Li Li O O Th O", "tags": "001111000001101110010001101001100011101001111100110101001111100011011110122121111112121212212111211222211221211221212212121221111222122211212221111111111111111", "positions_angstrom": [[3.377, 3.662, 5.84], [4.443, 4.417, 6.824], [7.221, 6.671, 9.001], [5.619, 1.894, 11.123], [7.144, 7.796, 16.39], [3.361, 10.374, 16.937], [4.053, 10.207, 8.289], [3.452, 9.07, 7.286], [10.32, 10.194, 5.654], [0.429, 7.787, 6.937], [9.6, 4.135, 7.152], [4.828, 5.785, 13.503], [4.917, 9.843, 9.721], [0.727, 4.237, 5.196], [6.74, 3.5, 13.313], [7.016, 1.684, 10.297], [3.804, 10.414, 15.362], [1.226, 7.245, 8.286], [0.24, 4.218, 8.27], [1.269, 6.507, 15.0], [5.361, 7.169, 6.768], [0.87, 9.965, 8.109], [9.397, 2.346, 5.163], [9.766, 7.419, 10.488], [0.866, 1.19, 9.941], [4.699, 8.564, 6.382], [8.514, 7.532, 9.447], [9.644, 3.925, 5.565], [10.428, 0.563, 8.784], [4.667, 0.593, 10.775], [9.042, 0.01, 9.363], [4.219, 6.012, 6.701], [7.773, 5.666, 7.796], [6.551, 6.678, 5.776], [0.974, 2.678, 10.644], [4.933, 3.253, 10.654], [10.396, 3.617, 9.759], [0.819, 9.331, 6.609], [8.244, 3.324, 12.794], [2.749, 7.837, 8.124], [1.814, 3.294, 6.043], [9.886, 8.402, 11.781], [0.519, 2.31, 12.139], [5.084, 9.272, 15.271], [4.762, 6.972, 12.4], [2.29, 5.207, 15.177], [6.019, 4.172, 6.432], [0.948, 5.666, 8.382], [7.74, 0.211, 10.3], [8.324, 0.038, 11.798], [9.992, 1.498, 7.53], [4.343, 1.368, 15.06], [1.41, 1.772, 5.633], [3.786, 4.107, 9.923], [2.364, 9.515, 6.158], [7.235, 5.285, 6.286], [3.339, 5.311, 13.911], [2.391, 3.428, 10.408], [0.615, 7.797, 9.668], [6.332, 9.211, 16.316], [4.902, 6.861, 10.788], [4.112, 3.984, 8.349], [5.928, 7.349, 8.296], [10.37, 1.303, 5.949], [6.418, 6.306, 10.39], [5.756, 9.193, 17.879], [1.483, 3.366, 7.641], [6.561, 9.762, 9.66], [4.482, 8.377, 10.298], [9.725, 6.053, 11.307], [3.853, 5.691, 10.309], [8.346, 4.826, 5.17], [7.219, 0.066, 16.35], [3.345, 5.352, 21.02], [10.344, 0.101, 21.016], [8.671, 1.209, 19.216], [6.844, 7.879, 20.829], [9.463, 0.982, 14.16], [9.866, 2.167, 16.673], [3.04, 4.384, 18.393], [6.864, 5.559, 17.653], [0.156, 9.895, 16.941], [1.916, 9.306, 19.01], [10.345, 3.878, 22.405], [2.945, 7.828, 16.707], [8.593, 2.584, 22.776], [8.852, 3.998, 18.878], [1.594, 1.215, 21.299], [5.1, 0.894, 19.239], [5.094, 7.837, 22.785], [3.345, 3.877, 22.402], [0.128, 7.453, 17.531], [5.096, 1.214, 21.299], [0.04, 4.847, 13.334], [1.995, 6.301, 19.126], [5.743, 4.655, 12.805], [3.343, 2.626, 20.816], [6.957, 0.452, 18.43], [3.176, 2.549, 17.658], [1.598, 5.024, 22.836], [3.344, 0.099, 21.013], [8.594, 6.47, 21.316], [1.594, 2.584, 22.77], [0.918, 4.108, 18.344], [7.339, 5.763, 15.644], [8.595, 10.281, 22.833], [10.345, 5.354, 21.024], [6.926, 7.501, 18.585], [10.343, 9.134, 22.412], [10.322, 9.028, 18.685], [1.631, 3.729, 15.182], [5.094, 2.583, 22.771], [10.337, 2.63, 20.818], [10.086, 6.746, 13.335], [5.095, 5.023, 22.835], [10.005, 5.541, 18.082], [10.335, 7.881, 20.83], [8.592, 7.838, 22.791], [9.264, 5.119, 16.294], [6.843, 2.627, 20.817], [8.67, 6.628, 19.233], [8.594, 1.217, 21.302], [6.766, 3.864, 18.856], [5.097, 6.466, 21.313], [6.846, 3.876, 22.404], [8.252, 9.205, 18.684], [4.872, 4.264, 19.1], [6.69, 2.335, 17.676], [3.186, 7.797, 18.658], [3.344, 9.132, 22.408], [6.846, 5.352, 21.021], [1.596, 10.28, 22.83], [10.209, 2.45, 18.573], [5.093, 10.279, 22.831], [1.592, 7.838, 22.783], [8.596, 5.025, 22.837], [3.166, 0.816, 18.585], [1.242, 8.529, 15.857], [6.845, 9.132, 22.411], [2.477, 9.778, 14.631], [1.595, 6.467, 21.313], [6.845, 0.099, 21.016], [3.342, 7.877, 20.828], [1.327, 1.344, 19.215], [8.35, 6.499, 14.098], [6.032, 2.084, 12.718], [9.951, 3.285, 14.683], [4.295, 7.503, 15.54], [9.286, 0.427, 16.047], [7.873, 1.31, 13.019], [0.037, 8.656, 14.216], [5.038, 6.984, 19.172], [5.988, 2.095, 15.879], [3.069, 2.577, 15.752], [9.478, 4.281, 11.709], [6.927, 3.73, 14.938], [3.154, 5.19, 16.588], [10.494, 10.392, 12.7], [5.515, 6.286, 14.863]]}, "structure_after_r2SCAN": {"cell_angstrom": [10.5, 10.5, 28.0], "elements": "O Si Si Si O O O Si O O O Si Si O Si O Si Si Si O Si O O Si O O O Si Si O O O O O Si O O Si O O Si O O O O Si O O Si O O O O Si O Si O O O Si Si O O Si O O O O O O O O O O O O O O O Hf O O O Hf O O O Hf O O Hf O Hf O O O O Hf O O O Hf O O Hf O O Hf Hf Hf O O O Hf O Hf O O O O O Hf Hf Hf Hf O O O Hf Hf O O Hf O O O Hf Hf Hf O Hf O O O O O Th Li Li Li O O Li Li Li O O Th O", "tags": "001111000001101110010001101001100011101001111100110101001111100011011110122121111112121212212111211222211221211221212212121221111222122211212221111111111111111", "positions_angstrom": [[3.377, 3.662, 5.84], [4.443, 4.417, 6.824], [7.222, 6.69, 9.005], [5.545, 1.901, 11.124], [6.597, 8.035, 16.304], [2.731, 10.617, 16.828], [4.053, 10.207, 8.289], [3.452, 9.07, 7.286], [10.32, 10.194, 5.654], [0.429, 7.787, 6.937], [9.6, 4.135, 7.152], [4.402, 5.862, 13.496], [4.909, 9.858, 9.707], [0.727, 4.237, 5.196], [6.409, 3.608, 13.296], [6.969, 1.717, 10.338], [3.22, 10.597, 15.266], [1.226, 7.245, 8.286], [0.24, 4.218, 8.27], [0.774, 6.714, 14.985], [5.361, 7.169, 6.768], [0.87, 9.965, 8.109], [9.397, 2.346, 5.163], [9.718, 7.525, 10.465], [0.892, 1.245, 9.884], [4.699, 8.564, 6.382], [8.481, 7.635, 9.39], [9.644, 3.925, 5.565], [10.428, 0.563, 8.784], [4.626, 0.588, 10.77], [9.044, 0.073, 9.425], [4.219, 6.012, 6.701], [7.773, 5.666, 7.796], [6.551, 6.678, 5.776], [0.93, 2.711, 10.629], [4.897, 3.262, 10.626], [10.349, 3.644, 9.747], [0.819, 9.331, 6.609], [7.9, 3.563, 12.717], [2.749, 7.837, 8.124], [1.814, 3.294, 6.043], [9.923, 8.516, 11.746], [0.413, 2.357, 12.096], [4.465, 9.42, 15.214], [4.598, 6.998, 12.363], [1.803, 5.419, 15.14], [6.019, 4.172, 6.432], [0.948, 5.666, 8.382], [7.701, 0.245, 10.318], [8.199, 0.047, 11.833], [9.992, 1.498, 7.53], [3.807, 1.53, 14.939], [1.41, 1.772, 5.633], [3.752, 4.127, 9.91], [2.364, 9.515, 6.158], [7.235, 5.285, 6.286], [2.848, 5.581, 13.866], [2.346, 3.48, 10.411], [0.597, 7.786, 9.661], [5.744, 9.43, 16.232], [4.868, 6.876, 10.77], [4.112, 3.984, 8.349], [5.928, 7.349, 8.296], [10.37, 1.303, 5.949], [6.407, 6.34, 10.408], [5.175, 9.419, 17.796], [1.483, 3.366, 7.641], [6.548, 9.814, 9.614], [4.49, 8.396, 10.278], [9.481, 6.18, 11.282], [3.833, 5.714, 10.258], [8.346, 4.826, 5.17], [6.596, 0.314, 16.256], [2.75, 5.605, 20.968], [9.748, 0.354, 20.965], [8.069, 1.452, 19.171], [6.248, 8.132, 20.778], [9.189, 1.243, 14.138], [9.253, 2.386, 16.668], [2.496, 4.583, 18.329], [6.311, 5.804, 17.606], [-0.406, 10.164, 16.925], [1.352, 9.537, 18.955], [9.749, 4.131, 22.354], [2.392, 8.075, 16.675], [7.998, 2.837, 22.725], [8.297, 4.265, 18.859], [0.999, 1.467, 21.248], [4.499, 1.105, 19.175], [4.498, 8.089, 22.734], [2.75, 4.129, 22.351], [-0.444, 7.735, 17.513], [4.501, 1.466, 21.248], [-0.304, 5.008, 13.338], [1.355, 6.528, 19.072], [5.191, 4.586, 12.894], [2.748, 2.878, 20.765], [6.357, 0.698, 18.358], [2.621, 2.765, 17.601], [1.003, 5.277, 22.785], [2.749, 0.351, 20.962], [7.999, 6.723, 21.265], [0.998, 2.837, 22.719], [0.384, 4.306, 18.328], [6.922, 5.991, 15.609], [7.999, 10.534, 22.782], [9.75, 5.607, 20.972], [6.347, 7.737, 18.52], [9.748, 9.386, 22.361], [9.729, 9.329, 18.662], [1.175, 3.933, 15.208], [4.499, 2.836, 22.72], [9.742, 2.882, 20.767], [9.705, 6.895, 13.307], [4.5, 5.276, 22.784], [9.526, 5.808, 18.147], [9.74, 8.133, 20.779], [7.996, 8.09, 22.74], [8.813, 5.392, 16.351], [6.248, 2.88, 20.766], [8.094, 6.895, 19.19], [7.998, 1.47, 21.251], [6.205, 4.113, 18.793], [4.501, 6.718, 21.262], [6.25, 4.129, 22.353], [7.66, 9.458, 18.614], [4.31, 4.496, 19.082], [6.107, 2.579, 17.616], [2.592, 8.006, 18.626], [2.749, 9.385, 22.357], [6.251, 5.605, 20.97], [1.0, 10.532, 22.779], [9.621, 2.695, 18.544], [4.498, 10.532, 22.78], [0.996, 8.09, 22.732], [8.001, 5.278, 22.786], [2.569, 1.022, 18.507], [0.65, 8.72, 15.898], [6.249, 9.384, 22.36], [1.854, 10.02, 14.517], [0.999, 6.719, 21.262], [6.25, 0.352, 20.965], [2.747, 8.13, 20.777], [0.739, 1.569, 19.16], [7.93, 6.608, 14.027], [5.854, 2.101, 12.742], [9.448, 3.534, 14.729], [3.801, 7.526, 15.635], [8.766, 0.661, 15.952], [7.711, 1.433, 12.928], [-0.55, 8.815, 14.281], [4.453, 7.227, 19.116], [5.552, 2.17, 15.757], [2.587, 2.756, 15.69], [9.292, 4.386, 11.679], [6.654, 3.877, 14.911], [2.668, 5.467, 16.559], [10.359, 10.538, 12.829], [5.066, 6.345, 14.873]]}, "run_times": ["melt and quench of 2 cells with the learned potential PET-MAD, 64 runs (159 atoms): 2,558 to 6,768 s each on 4 vCPUs (AMD EPYC, Intel Xeon).", "r²SCAN relaxation, 128 runs (159 atoms): 116 to 1,027 s each on 16 vCPUs (AMD EPYC, Intel Xeon).", "HSE06 single point, 4 runs (159 atoms): 545 to 753 s each on 16 vCPUs (Intel Xeon)."]}